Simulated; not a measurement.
{"formula": "MnO2", "space_group": "P4_2/mnm", "property": "lattice thermal conductivity", "of": {"temperature_K": 300}, "method": {"name": "the phonons' Boltzmann equation with three-phonon, four-phonon and isotope scattering but none by spins, and wave-like tunnelling between branches, on forces from r²SCAN+U", "program": "The DFT code, phono3py 4.13 and FourPhonon 1.3, with our own scripts for the force constants", "known_error": "In our test of r²SCAN near 300 K on 44 crystals that are bonded in three dimensions, it lay typically 13% above single crystals' measured values and 50% above polycrystals', and one in ten was off by a factor of 2. None of those was a metal or a magnet, or held hydrogen."}, "notes": ["The conductivity is a mean over directions, for the perfect lattice as it is at 0 K, whether or not that survives to this temperature.", "The force constants were fitted to the forces in 108 randomly displaced supercells, with Born charges found by perturbation theory with PBEsol+U, on the crystal as relaxed in that, with a U of 3.9 eV on Mn.", "The forces are those of the antiferromagnetic state that was calculated, at 0 K. Heat that the spins carry is left out, and so is their scattering of phonons. That scattering would lower the lattice's part, above all where the spins are disordered. In our test at 300 K, MnF₂, MnO and MnTe, and NiO and Fe₂O₃ with a U, came out at 0.7 to 1.4 times their measured conductivities, but Cr₂O₃ at 3.4 times.", "The strongest bonds set the cubic forces' share, which says little of a loosely held atom.", "The carriers' medians are weighted by the heat that each mode carries, and that of the free path needn't be the product of the other two. These medians follow whichever modes still carry the heat, so more scattering can raise them.", "Branches are counted from the lowest at each wavevector.", "The phonons' mesh has 2,057 wavevectors, and a listed mode's share of the heat is that of all its equivalent wavevectors together. The modes nearest Γ also stand for the longer waves that the mesh misses, so their shares, and those of the lowest frequencies, depend on the mesh.", "The grains' walls are taken to scatter every phonon. The values by axis within one grain have the bulk crystal's tunnelling.", "The heat capacity and the diffusivity too are the vibrations' alone.", "Wavevectors q are in the reciprocal axes of the conventional cell.", "The remaining notes are on the crystal's structure and ground state.", "In our tests on oxides, the gap in r²SCAN with a U missed measured ones by 0.5 eV on average, and was about as often too wide as too narrow.", "r²SCAN+U can choose the wrong magnetic order, or give one to a crystal that really has none."], "values": {"conductivity_W_per_m_K": 64, "conductivity_by_axis_W_per_m_K": {"a": 49, "b": 49, "c": 94}, "isotopically_pure_conductivity_W_per_m_K": 64, "conductivity_in_100_nm_grains_W_per_m_K": 34, "conductivity_by_axis_within_one_100_nm_grain_W_per_m_K": {"a": 26, "b": 26, "c": 50}, "frequency_below_which_heat_is_carried_in_100_nm_grains_cm-1": {"50%": 199, "90%": 355}, "percent_of_heat_by_the_lowest_three_branches_in_100_nm_grains": 58, "lattice_thermal_diffusivity_mm2_per_s": 21, "isochoric_heat_capacity_MJ_per_m3_K": 3.08, "heat_carriers": {"median_free_path_nm": 74, "median_speed_km_per_s": 4.9, "median_lifetime_ps": 14, "percent_of_heat_capacity_that_carries_half_the_heat": 2.7}, "frequency_below_which_heat_is_carried_cm-1": {"50%": 151, "90%": 313}, "percent_of_heat_by_frequency_cm-1": {"0 to 50": 10, "50 to 100": 23, "100 to 150": 18, "150 to 200": 18, "200 to 250": 12, "250 to 300": 9, "300 to 350": 5, "350 to 400": 3, "over 400": 3}, "percent_of_heat_by_branch": {"1": 33, "2": 19, "3": 19, "4": 12, "5": 5, "6": 2, "7 to 18": 9}, "modes_that_carry_the_most_heat": [{"branch": 3, "at": "q = (0, 0, 1/17)", "equivalent_wavevectors": 2, "frequency_cm-1": 69, "speed_km_per_s": 10.0, "lifetime_ps": 170, "percent_of_heat": 3.5}, {"branch": 3, "at": "q = (1/11, 0, 1/17)", "equivalent_wavevectors": 8, "frequency_cm-1": 90, "speed_km_per_s": 9.4, "lifetime_ps": 46, "percent_of_heat": 3.0}, {"branch": 1, "at": "q = (1/11, 0, 0)", "equivalent_wavevectors": 4, "frequency_cm-1": 38, "speed_km_per_s": 5.5, "lifetime_ps": 180, "percent_of_heat": 2.3}, {"branch": 1, "at": "q = (1/11, 0, 1/17)", "equivalent_wavevectors": 8, "frequency_cm-1": 46, "speed_km_per_s": 4.8, "lifetime_ps": 120, "percent_of_heat": 2.0}, {"branch": 3, "at": "q = (1/11, 0, 0)", "equivalent_wavevectors": 4, "frequency_cm-1": 53, "speed_km_per_s": 7.5, "lifetime_ps": 69, "percent_of_heat": 1.7}, {"branch": 1, "at": "q = (1/11, 1/11, 1/17)", "equivalent_wavevectors": 8, "frequency_cm-1": 46, "speed_km_per_s": 5.0, "lifetime_ps": 78, "percent_of_heat": 1.4}, {"branch": 1, "at": "q = (0, 0, 1/17)", "equivalent_wavevectors": 2, "frequency_cm-1": 38, "speed_km_per_s": 5.5, "lifetime_ps": 200, "percent_of_heat": 1.2}, {"branch": 2, "at": "q = (0, 0, 1/17)", "equivalent_wavevectors": 2, "frequency_cm-1": 38, "speed_km_per_s": 5.5, "lifetime_ps": 200, "percent_of_heat": 1.2}], "heat_capacity_weighted_anharmonic_linewidth_percent_of_frequency": 0.6, "cubic_forces_at_classical_thermal_displacements_percent_of_harmonic": 12, "four_phonon_percent_of_heat_carrying_phonons_scattering": 3, "tunnelling_percent_of_conductivity": 0}, "measured": ["Measured on MnO2 (α, I4/m): thermal conductivity 0.65 W/(m K) (300 K, n-type, hydrothermally synthesized sample).", "Measured on MnO2 (phase not stated): thermal conductivity 7.234 W/(m K) (298 K)."], "structure": {"cell": {"a": 4.387, "c": 2.88}, "sites": [["Mn", "2a", 0, 0, 0], ["O", "4f", 0.3052, 0.3052, 0]], "relaxed_in": "r²SCAN+U (U = 1.7 eV on Mn)", "starting_structure": "a measured one from the Crystallography Open Database"}, "ground_state": {"method": "r²SCAN+U", "program": "dft", "energy_above_hull_meV_per_atom": 0, "magnetic_order": "antiferromagnetic"}, "notes_on_the_results": {"notes": ["The conductivity would be 4% higher without four-phonon scattering, and 3% lower in the relaxation-time approximation.", "Our own correction for the longest sound waves, which phono3py's mesh samples poorly, gives 9% of the conductivity.", "By the fitted force constants, the lowest optical mode at Γ is 123 cm⁻¹, moving the atoms mostly perpendicular to c, with 100% of its kinetic energy on O; and the lowest mode of the waves that double the cell, at M, is 158 cm⁻¹, moving the atoms mostly perpendicular to c, with 74% of its kinetic energy on Mn and 26% on O.", "A separate calculation of its harmonic spectrum, by frozen waves, found no imaginary mode at its own wavevectors."]}, "run_times": {"this_property": ["Drawing of randomly displaced supercells: 1 s on 4 vCPUs (AMD EPYC).", "r²SCAN+U single point, 72 runs (spin-polarised): from 9 s (24 atoms, 32 k-points) to 50 s (30 atoms, 4×4×4 k-mesh) on 16 vCPUs (AMD EPYC), summing to 19 min.", "r²SCAN+U single point, 40 runs (spin-polarised): from 22 s (24 atoms, 24 k-points) to 37 s (18 atoms, 48 k-points) on 4 vCPUs (AMD EPYC), summing to 20 min.", "PBEsol+U single point, 14 runs (6 atoms, spin-polarised): from 4 s (90 k-points, light settings) to 12 s (720 k-points) on 4 vCPUs (AMD EPYC), summing to 93 s.", "PBEsol+U search for the lowest filling of the orbitals, 2 runs (6 atoms, 54 k-points, spin-polarised, light settings): 2 to 3 s each on 4 vCPUs (AMD EPYC).", "PBEsol+U relaxation (6 atoms, 320 k-points, spin-polarised, 5 steps): 12 s on 4 vCPUs (AMD EPYC).", "PBEsol+U single point with band energies, 3 runs (6 atoms, 648 k-points, spin-polarised): from 7 s (bands at 4 k-points) to 16 s (bands at 347 k-points) on 4 vCPUs (AMD EPYC), summing to 33 s.", "PBEsol+U DFPT permittivity and Born charges with their ground state (6 atoms, 648 k-points, 2,592-point k-mesh for the field's response in a reduced basis, 6,144-point k-mesh for the sum of the electric susceptibility, spin-polarised): 2.6 min on 16 vCPUs (AMD EPYC).", "phono3py and FourPhonon, phonon Boltzmann transport with three-phonon scattering and randomly sampled four-phonon processes, after a fit of force constants to given forces (6 atoms, 2,057 three-phonon q-points): 3.5 min on 16 vCPUs (AMD EPYC).", "Together these used 8.1 vCPU-hours."]}}